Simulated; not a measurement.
{"formula": "Pt2CuGe", "space_group": "Fmmm", "property": "Bader charges", "method": {"name": "r²SCAN, with Bader's analysis of the density", "program": "our DFT code", "known_error": "In our tests on over 100 crystals, our DFT code's and VASP's mean charges of an element differed by 0.01 e in the median, and by about 0.3 e at most, in perchlorates, where our DFT code's match a calculation with all the electrons."}, "notes": ["Sites are numbered by element in the order of the structure's list, and are given only where an element's atoms differ by 0.05 e or more.", "A Bader charge is not an oxidation state: in a salt it's usually smaller, and in an alloy it also counts how the atoms share the space.", "Our own script averages the atoms' charges, and gives any maximum of the density on a bond between two like atoms of a non-metal or metalloid to those atoms.", "Electrons between the atoms, as in an electride, count as an atom's unless the density has a maximum there.", "The values leave out spin–orbit coupling."], "values": {"mean_charges_e": {"Pt": -0.5, "Cu": 0.36, "Ge": 0.64}, "charges_of_unlike_sites_e": {"Pt1": -0.53, "Pt2": -0.48}, "mean_basin_volumes_Å3": {"Pt": 17.3, "Cu": 10.4, "Ge": 12.0}}, "structure": {"cell": {"a": 7.328, "b": 7.695, "c": 8.084}, "sites": [["Pt", "8f", 0.25, 0.25, 0.25], ["Pt", "8g", 0.2018, 0, 0], ["Cu", "8h", 0, 0.2982, 0], ["Ge", "8i", 0, 0, 0.2549]], "relaxed_in": "r²SCAN", "starting_structure": "a calculated one from the Alexandria database"}, "ground_state": {"method": "r²SCAN", "program": "our DFT code", "energy_above_hull_meV_per_atom": 78, "magnetic_order": "none"}, "notes_on_the_results": {"notes": ["The remaining notes are on the crystal's structure and ground state.", "The crystal's relaxation began in space group C2/m with 8 atoms in the primitive cell, and ended within 0.03 Å of the higher symmetry of space group Fmmm.", "The crystal lies 78 meV per atom above another structure of this formula, one built by analogy with a form of Pt₂CuB, in space group Cmcm."]}, "run_times": {"this_property": ["Our DFT code, r²SCAN single point with Bader charges (8 atoms, 810 k-points): 20 s on 16 vCPUs (Intel Xeon)."]}}